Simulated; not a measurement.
{"formula": "BiO(IO3)", "space_group": "Pca2_1", "property": "point defect", "of": {"defect": "S on O's site", "site": ["O", "4a", 0.1531, 0.7017, 0.227]}, "method": {"name": "r²SCAN+rVV10 supercell at one k-point, searched from several starting structures in PBEsol, relaxed in VASP, given its energies by single points in our DFT code, corrected for its size, and set against HSE06's band edges", "program": "VASP 6.6.1 for the supercells' structures, with our DFT code for their energies, our DFT code for the band edges and the permittivity, and pydefect 0.10.1 for the correction", "known_error": "This sort of defect wasn't checked systematically, but donors' levels deeper than 0.1 eV were 0.4 eV from measured ones on average, and anion vacancies' 0.6 eV; formation energies were 0.5 eV off for Schottky and Frenkel pairs, nearly all in halides, and a like calculation of neutral oxygen vacancies was 0.8 eV off. All those tests but the oxygen vacancies' had VASP's energies for the supercells, and not our DFT code's. The cells weren't relaxed again in our DFT code, which would usually change the energies only slightly."}, "notes": ["Charges from +4 to −2 were calculated, in a supercell of 96 atoms whose images lie 11.4 Å apart. There, at one mean-value k-point, away from Γ, VASP relaxed 27 defect structures with PBEsol, and then, with r²SCAN+rVV10, the best at each charge that the defect held. A relaxation stops, often at its first step in the second functional, once it is predicted to gain under 4 meV more in the first or 8 meV in the second, and that gain is counted. One that runs out of steps may have up to 50 meV left. The size correction (after Kumagai and Oba) uses a static permittivity of 17 to 41 by axis. Of three sites it is on the one that is lowest at a charge of 0, by 0.19 and 0.59 eV in PBEsol. Its other charges were started only there, and on another site its levels may differ. Of the four sites that O has, only three were calculated.", "The remaining notes are on the crystal's structure and ground state.", "Without spin–orbit coupling, a wide gap in r²SCAN+rVV10 of an oxide of Bi is typically within about 10% of the measured edge of absorption.", "With spin–orbit coupling a gap in r²SCAN+rVV10 is usually too narrow, so it needn't be nearer the real one than the gap without."], "caution": "Some of these results are doubtful; see the notes after them.", "values": {"host_band_gap_eV": 3.54, "stable_charges": [4, 2, 0], "further_charges_may_be_stable": true, "transition_levels": [{"charges": "+4/+2", "above_valence_band_eV": null, "below_conduction_band_eV": null}, {"charges": "+2/0", "above_valence_band_eV": 1.98, "below_conduction_band_eV": 1.57}], "formation_energy_with_fermi_level_at_valence_band_top_eV": {"+4": null, "+3": 4.08, "+2": 4.75, "+1": 7.33, "0": 8.7}, "formation_energy_with_fermi_level_in_mid_gap_eV": 8.29, "growth_for_these_energies": {"chemical_potentials_from_elements_at_0_K_eV": {"S": -6.3, "O": -0.28}, "in_equilibrium_with": ["I₂ gas at 1000 K and 1 bar", "solid Bi₄O₇ from the Materials Project", "solid Bi₂O₂(SO₄) from OQMD"]}}, "structure": {"cell": {"a": 5.621, "b": 11.016, "c": 5.702}, "sites": [["Bi", "4a", 0.016, 0.1102, 0], ["I", "4a", 0.0021, 0.368, 0.4776], ["O", "4a", 0.1177, 0.2189, 0.3859], ["O", "4a", 0.1531, 0.7017, 0.227], ["O", "4a", 0.2398, 0.001, 0.7359], ["O", "4a", 0.2418, 0.4315, 0.1342]], "relaxed_in": "r²SCAN+rVV10", "starting_structure": "a measured one from the Crystallography Open Database"}, "ground_state": {"method": "r²SCAN+rVV10", "program": "our DFT code", "energy_above_hull_meV_per_atom": 0, "magnetic_order": "none"}, "notes_on_the_results": {"notes": ["Aligned by the mean electrostatic potential, HSE06's valence-band top lies 0.53 eV below r²SCAN+rVV10's, and its conduction-band bottom 0.27 eV above r²SCAN+rVV10's, whose gap is 2.74 eV with the supercell's settings. These values leave out spin–orbit coupling, which narrows the ground state's gap by 0.23 eV. Unless it is said below, a deep level stays put while those edges move, so its depth changes by that edge's shift.", "The formation energies and levels are from single points in our DFT code with r²SCAN+rVV10, at the same k-point, on the structures that VASP relaxed: the perfect cell's and the defect's at charges of +4, +3, +2, +1, 0, −1 and −2, and also as the trapped hole distorts it. The elements' energies are our DFT code's too, as the chemical potentials are. The structures, the spins, the orbitals that decide which states count and the relaxation that follows a capture are VASP's. So are r²SCAN's own gap and band edges above.", "The level (+2/0) takes more than one electron at once (negative U), and there the charge +1 lies 0.61 eV higher.", "At a charge of 0, it has 2 I at 2.34 to 2.69 Å and 1 Bi at 2.86 Å, where O had 2 I at 1.84 to 2.54 Å and 1 Bi at 2.76 Å. At a charge of +2, it has 2 O at 1.47 Å, where O had 1 I at 1.84 Å (of which 1 I is now 2.56 Å away), and lies 1.5 Å off the site, and one I atom has moved 1.3 Å off its site. At a charge of −2, it has 1 I at 2.38 Å, 1 Bi at 2.73 Å and 1 O at 2.85 Å, where O had 2 I at 1.84 to 2.54 Å and 1 Bi at 2.76 Å (of which 1 I is now 3.06 Å away), and lies 1.4 Å off the site, and one O atom has moved 1.0 Å away from the defect's site. At a charge of +4, it has 2 O at 1.48 Å, where O had 1 I at 1.84 Å (of which 1 I is now 2.58 Å away), and lies 1.5 Å off the site, and one I atom has moved 1.4 Å away from the defect's site.", "By these energies the crystal can't form from I₂ and O₂ at 1000 K and 1 bar (−1.06 eV for I and −1.10 eV for O), so the growth that needs the least of those gases is taken, whether or not it is the best.", "Where this defect's charge is +4 or +3, an atom has left its site, or a carrier lies some way off, so the defect has no clear centre. The size correction's point charge is then put at whichever of several places, among the defect's parts, makes the correction largest. One point charge describes so extended a defect only roughly, so those energies and their levels are less sure.", "At a charge of −2, but for the move of the conduction-band bottom to HSE06's, electrons are bound hardly more deeply than in the perfect crystal, if at all, and may lie on the host. So that charge isn't counted. Whether a charge more negative than 0 is stable isn't known, since that turns on an energy that this method can't give.", "These numbers aren't settled, and are only for information. With the Fermi level at the valence-band top, the formation energy came out at 11.97 eV at a charge of −1 and 14.76 eV at −2. Counted from the valence-band top, the runs put the level (0/−2) at 3.03 eV.", "No charge more positive than +4 was calculated, though it may reach one, so a level may be missing, and the formation energy too high. An electron that might trap itself beside it wasn't sought. Only the nearest neighbours are listed, so longer bonds may be left out. In such a compound of Bi, HSE06's gap may be too wide as well as too narrow, and the levels' depths err with it. The edges' error also passes into the formation energies of charged states, and of those with a shallow or localised carrier.", "With two or more holes, this defect may have a lower structure than the search found, since the atoms around it can then bond or move in more ways than were tried. So the values that this is likeliest to change aren't given, and the others are for the structures that were found."]}, "run_times": {"this_property": ["Our DFT code, r²SCAN single point (24 atoms, 24 k-points): 15 s on 4 vCPUs (AMD EPYC).", "Our DFT code, r²SCAN single point (24 atoms, 120 k-points): 10 s on 16 vCPUs (AMD EPYC).", "Our DFT code, r²SCAN single point with band energies, 3 runs (24 atoms, 24 k-points): from 13 s (bands at 48 k-points) to 21 s (bands at 61 k-points) on 16 vCPUs, summing to 54 s.", "Our DFT code, HSE06 single point with band energies (24 atoms, 24 k-points, bands at 4 k-points): 2.8 min on 16 vCPUs (AMD EPYC).", "Our DFT code, r²SCAN single point with band energies (24 atoms, 75 k-points, bands at 4 k-points): 31 s on 4 vCPUs (AMD EPYC).", "Our DFT code, r²SCAN DFPT Γ-point phonons, permittivity and Born charges with their ground state (24 atoms, 24 k-points, further k-points of its own for the field's response): 1.8 min on 16 vCPUs (AMD EPYC).", "Our DFT code, r²SCAN DFPT Γ-point phonons with their ground state (24 atoms, 100 k-points): 3.3 min on 16 vCPUs (AMD EPYC).", "pydefect, finite-size charge corrections, 37 runs: 2 to 5 s each on 4 vCPUs, summing to 98 s.", "Our DFT code, r²SCAN+rVV10 single point, 9 runs (96 atoms, 1 k-point): from 43 s (charged cell) to 2.4 min (spin-polarised, charged cell) on 4 vCPUs (Intel Xeon), summing to 12 min.", "Our DFT code, r²SCAN+rVV10 single point with band energies, 2 runs (24 atoms, 75 k-points): 58 s (bands at 4 k-points) and 77 s (bands at 14 k-points) on 4 vCPUs (Intel Xeon).", "Its runs, timed or not, include those on the perfect crystal, and any on an element, but not those behind its hull of competing phases."]}}